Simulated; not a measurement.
{"material": "amorphous Hf₅₄Sc₂₅Zr₂₁ oxide", "nominal_atomic_percent": {"Hf": 18.78, "O": 65.22, "Sc": 8.7, "Zr": 7.3}, "how_its_cells_were_made": "The learned potential PET-MAD-S 1.6 cooled 6 melts of about 100 atoms (starting temperature 4200 to 4500 K) at 93 to 98 K/ps, with its pressure corrected to DFT's, to 45% of their starting temperature, and then to 300 K in a few ps. VASP, in r²SCAN+rVV10 without spin, then relaxed each glass's atoms and volume at 0 K. Springs kept the hot anions from pairing. So fast a quench leaves more disorder than a real glass has, and the composition may really crystallise or unmix.", "cells": 6, "density": {"method": "The volume that VASP's r²SCAN+rVV10 gave after the learned potential's quench.", "known_error": "It was 4% from the measured density (root mean square) in 45 oxide glasses and dense films.", "g_per_cm3": 7.43}, "thermal_conductivity": {"method": "Calculated by the harmonic theory of Allen and Feldman, in r²SCAN+rVV10 without spin, by our plane-wave PAW DFT code. That relaxed each cell's atoms again at its volume, to 0.003 eV/Å, and found its force constants by perturbation theory, at 500 eV and Γ. They were interpolated to 4×4×4 wavevectors, with the long-ranged forces of the Born charges. A mode's diffusivity sums its couplings to the others by the heat flux, and we gave that sum's delta function a Gaussian's standard deviation of 1.1 to 1.2 meV, which is four spacings of the lower half of the modes. The modes have Bose–Einstein statistics, and the structure is frozen at every temperature. Anharmonicity, the long free paths of sound waves, any electrons' heat and a film's interfaces are left out.", "known_error": "It usually reads low, and it failed its check on films. For about 55 bulk oxide glasses at room temperature, it gave a median 0.8 of the measured value, and 0.65 to 1.1 for eight in ten. About a quarter of those were measured as diffusivities, which we multiplied by our own heat capacities. For 19 oxide and nitride films the median was 0.8 too, but that range was 0.5 to 1.6, and it predicted the changes between one laboratory's films no better than assuming none. In–Zn and In–Ga–Zn oxides read 0.45 to 0.75, and no oxide of Hf or Zr could be checked. Other temperatures are nearly unchecked, and the cold values can be much lower still, as Si₃N₄'s was at 100 K.", "numerical_tests": "In tests on three to fourteen oxide cells each, other k-points, a higher cutoff or HSE06 moved the value at 300 K by under 2%. Twice the atoms moved Al₂O₃'s by 2%, and SiO₂'s by −1 ± 8%. VASP's force constants, with our own sum, agreed within 3% in two cells.", "cautions": ["Some of these results are doubtful; see the notes after them."], "at_300_k_w_per_m_k": 0.911, "its_standard_error_over_the_cells": 0.02, "by_cell_at_300_k_w_per_m_k": {"1": 0.868, "2": 0.921, "3": 0.918, "4": 0.978, "5": 0.95, "6": 0.833}, "thermal_diffusivity_at_300_k_mm2_per_s": 0.353, "by_temperature_w_per_m_k": {"100 K": 0.422, "150 K": 0.607, "200 K": 0.744, "250 K": 0.842, "300 K": 0.911, "400 K": 0.996, "500 K": 1.04, "600 K": 1.07}, "notes_on_the_results": {"cautions": ["In cell 5, some interpolated modes away from Γ are imaginary, and are left out."]}}, "minimum_thermal_conductivity": {"method": "Cahill and Pohl's formula, for comparison, with the speeds of sound from Voigt's averages of VASP's r²SCAN+rVV10 elastic constants. For those a learned potential proposed how the ions follow a strain.", "known_error": "For about 75 oxides and nitrides, the value at 300 K was a median 1.0 times the measured one, and 0.7 to 1.6 for eight in ten. Such cells' Young's moduli average about a fifth under the measured ones, so the speeds are probably a tenth low.", "longitudinal_and_transverse_speeds_km_per_s": [5.29, 2.7], "at_300_k_w_per_m_k": 0.99, "at_high_temperature_w_per_m_k": 1.1}, "thermodynamics": {"method": "Our harmonic sums over the same r²SCAN+rVV10 modes of our DFT code, at constant volume.", "known_error": "They weren't checked against measurements. They leave out anharmonicity, expansion, the glass transition and the configurational entropy.", "heat_capacity_j_per_g_k": {"100 K": 0.137, "150 K": 0.212, "200 K": 0.271, "250 K": 0.315, "300 K": 0.347, "400 K": 0.387, "500 K": 0.409, "600 K": 0.422}, "vibrational_entropy_at_300_k_j_per_k_and_mole_of_atoms": 19.4, "zero_point_energy_mev_per_atom": 67.9}, "vibrations": {"method": "Our sums over the same harmonic r²SCAN+rVV10 modes and Allen–Feldman diffusivities of our DFT code, with the cells pooled. A participation ratio is 1 where all atoms share a mode's energy equally.", "known_error": "They weren't checked against measurements. In four cells of various glasses, VASP's wavenumbers agreed within about 5 cm⁻¹ (root mean square). So small a cell describes the lowest band poorly, and overstates a localised mode's participation ratio.", "columns": ["per cent of the modes", "their mean diffusivity in mm²/s", "per cent of the conductivity at 300 K", "their mean participation ratio at Γ", "per cent of the infrared intensity at Γ, by the Born charges of every cell"], "by_wavenumber_per_cm": {"0 to 50": [1.3, 1.014, 5.1, 0.17, 0.2], "50 to 100": [6.8, 0.493, 12.4, 0.2, 0.8], "100 to 150": [9.3, 0.39, 13.2, 0.25, 1.6], "150 to 200": [8.3, 0.374, 10.9, 0.33, 3.3], "200 to 250": [8.2, 0.332, 9.2, 0.39, 7.0], "250 to 300": [8.1, 0.328, 8.5, 0.39, 11.2], "300 to 350": [8.1, 0.33, 8.2, 0.4, 16.5], "350 to 400": [7.9, 0.329, 7.5, 0.39, 15.1], "400 to 450": [7.7, 0.321, 6.6, 0.37, 14.5], "450 to 500": [7.2, 0.312, 5.5, 0.36, 10.7], "500 to 550": [7.1, 0.29, 4.7, 0.33, 7.1], "550 to 600": [5.6, 0.257, 3.0, 0.31, 4.8], "600 to 650": [4.0, 0.244, 1.8, 0.29, 2.3], "650 to 700": [3.6, 0.272, 1.6, 0.29, 1.5], "700 to 750": [3.4, 0.245, 1.2, 0.23, 1.7], "750 to 800": [2.3, 0.149, 0.5, 0.13, 0.9], "800 to 850": [1.0, 0.101, 0.1, 0.08, 0.8]}}, "dielectric_response": {"method": "Perturbation theory in r²SCAN+rVV10 by our DFT code, on a shifted 2×2×2 mesh, with the ions' part from the harmonic modes at Γ. One soft mode can dominate that part in a cell, so these are medians over every cell.", "known_error": "These weren't themselves checked against measurements. In 356 oxide cells both constants were a median 2% above those of a method in VASP, whose static constant erred by about 25% against measured oxides. That one was 1.6 to 1.8 times too high for five of nine films with much La or Zr, and only 0.4 to 0.6 of the four highest measured constants, those of Nb₂O₅, SrTa₂O₆, LaLuO₃ and a bismuth borate.", "electronic_dielectric_constant": 4.48, "static_dielectric_constant": 23.0, "mean_born_charges_e": {"Hf": 5.01, "O": -2.53, "Sc": 3.88, "Zr": 5.12}}, "run_times": ["r²SCAN+rVV10 relaxation, perturbation theory with a field and Allen–Feldman sums in our DFT code, 6 runs (98 to 103 atoms): 630 to 946 s each on 16 vCPUs (AMD EPYC)."]}